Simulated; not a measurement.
{"formula": "NaPtPaS3", "space_group": "Cmcm", "property": "orbital make-up of the electronic states", "method": {"name": "r²SCAN, with Löwdin's projections of the states", "program": "our DFT code", "known_error": "In our tests on 61 crystals, our DFT code and VASP agreed within 0.05 eV on a centre and 1 point on a share nine times in ten, but another choice of orbitals often changes a share by 10 to 60% of itself, and typically moves a centre by 0.1 eV, or by 0.3 for an early metal's d and 0.7 for a metal's p."}, "notes": ["Our DFT code projects the states on free atoms' orbitals, made orthogonal by Löwdin's method, and our own script averages over energy, so counts and shares are approximate.", "A shell's centre is the mean energy of the middle 80% of its filled states, over all its element's atoms, and its marks are the means around their 10% and 90% points. Its count includes its share of the bonds, so a formally empty shell has one too.", "Energies are from the valence-band top, and states are counted down to −12 eV, or −17 for Pa 6d and S 3p. A shell may have gaps between its marks, so its centre is a mean and needn't be a level. Weight in a distant band can pull a mark far out, and the centre too.", "In reality the 5f states of Pa are much changed by spin–orbit coupling and by correlation, which are left out, so their figures are only a rough guide.", "The shares of the highest filled and the lowest empty state are means over any states that are degenerate with them. Those within 0.3 eV can differ, since a flatter band nearby can outweigh that state.", "The rest of the states lies in shells that aren't named, such as most elements' outer s, or in no orbital, as between the atoms. Most metals' empty p shells aren't projected on, so their neighbours' counts and shares take in part of that weight.", "The d shell of Pa is wide enough to take in part of the neighbours' states, so its weight in the filled states can be too high.", "These states are calculated without spin–orbit coupling, which would split Pt 5d, and could mix or swap the make-up of the band edges.", "The remaining notes are on the crystal's structure and ground state.", "Few compounds of Pa have been made, so a missing competing phase is likelier than usual.", "The ground state's two gaps alone don't show whether spin–orbit coupling has inverted the bands.", "With spin–orbit coupling a gap in r²SCAN is usually too narrow, unless the bands are inverted, so it needn't be nearer the real one than the gap without."], "values": {"filled_shells": {"Pt 5d": {"electrons_per_atom": 8.8, "centre_eV": -3.13, "lower_mark_eV": -5.5, "upper_mark_eV": -0.8}, "Pa 6d": {"electrons_per_atom": 2.9, "centre_eV": null, "lower_mark_eV": null, "upper_mark_eV": -1.4}, "Pa 5f": {"electrons_per_atom": 1.7, "centre_eV": -1.86, "lower_mark_eV": -4.5, "upper_mark_eV": -0.5}, "S 3p": {"electrons_per_atom": 4.5, "centre_eV": -3.83, "lower_mark_eV": -5.7, "upper_mark_eV": -1.3}}, "shares_within_0.3_eV_of_the_valence_band_top_percent": {"Pt 5d": 44, "S 3p": 28, "Pa 5f": 18, "Pa 6d": 7, "the rest": 3}, "shares_within_0.3_eV_of_the_conduction_band_bottom_percent": {"Pa 5f": 90, "Pa 6d": 4, "S 3p": 2, "Pt 5d": 2, "the rest": 2}, "shares_of_the_highest_filled_state_percent": {"Pt 5d": 37, "Pa 5f": 36, "S 3p": 25, "the rest": 2}, "shares_of_the_lowest_empty_state_percent": {"Pa 5f": 97, "S 3p": 1, "the rest": 2}}, "structure": {"cell": {"a": 3.927, "b": 13.065, "c": 10.081}, "sites": [["Na", "4c", 0, 0.2443, 0.25], ["Pt", "4c", 0, 0.5293, 0.25], ["Pa", "4a", 0, 0, 0], ["S", "4c", 0, 0.918, 0.25], ["S", "8f", 0, 0.3634, 0.5573]], "relaxed_in": "r²SCAN", "starting_structure": "a calculated one from the Alexandria database"}, "ground_state": {"method": "r²SCAN", "program": "our DFT code", "energy_above_hull_meV_per_atom": 71, "magnetic_order": "none"}, "notes_on_the_results": {"notes": ["Part of Pa 6d lies far down, among the s bands, which pull its lower mark down to −13.5 eV, and can pull its centre too, which comes out at −5.02 eV, so neither is given as a value.", "The remaining notes are on the crystal's structure and ground state.", "At its size, the gap in r²SCAN is typically 20 to 40% too narrow, by our tests, and can be under half the real one."]}, "run_times": {"this_property": ["Our DFT code, r²SCAN single point with density of states (12 atoms, 192 k-points, 1,350-point k-mesh for the density of states): 65 s on 16 vCPUs (Intel Xeon)."]}}